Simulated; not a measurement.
{"formula": "V5Fe6Ni", "space_group": "Immm", "property": "magnetocrystalline anisotropy and orbital moments", "method": {"name": "r²SCAN with spin–orbit coupling, in the projected form, by second variation, summed by tetrahedra, without the spins' canting", "program": "dft", "known_error": "On 20 ferromagnetic metals in our tests, given their measured structures and orders, it had the measured easy direction for 16 and the anisotropy constant within a factor of two for 10, but another order can reverse its sign. r²SCAN has no unique form for spins that can tilt. On 60 random magnets with small cells, in the DFT code but with smearing, older PAW data and coarser k-meshes, the spin–orbit part in its multicollinear form, which we trust less, differed from the projected form's by a median of 21%, and had the other sign for 6."}, "notes": ["The anisotropy field is 2K/M, the magnetic hardness is √(K/μ₀M²), and the bound on the energy product is for a coercivity as large as that field.", "The anisotropy is for 0 K, and includes the dipolar energy. We haven't tested the orbital moments against measurements.", "The remaining notes are on the crystal's structure and ground state.", "r²SCAN puts the magnetic metals Cr, Fe and Co too low in energy beside many of their compounds, so one that has been made can seem unstable, most of all where that element is among its competing phases.", "r²SCAN can give a metal moments that are too large, or that the real one lacks, and can choose the wrong order."], "structure": {"cell": {"a": 4.112, "b": 5.852, "c": 12.392}, "sites": [["V", "2a", 0, 0, 0], ["V", "4i", 0, 0, 0.3408], ["V", "4j", 0.5, 0, 0.1686], ["Fe", "4h", 0, 0.2565, 0.5], ["Fe", "8l", 0, 0.2479, 0.1681], ["Ni", "2d", 0.5, 0, 0.5]], "relaxed_in": "r²SCAN", "starting_structure": "a calculated one from the Alexandria database"}, "values": {"anisotropy_constant_MJ_per_m3": 0.19, "anisotropy_energy_meV_per_magnetic_atom": 0.015, "easy_axis": "c", "hard_axis": "b", "direction_is_clear_of_the_k_point_error": true, "anisotropy_field_T": 0.92, "magnetic_hardness_parameter": 0.93, "bound_on_the_energy_product_kJ_per_m3": 56, "spin_magnetisation_T": 0.53, "orbital_moments_μB": {"spins along c": {"V1": -0.02, "V2": -0.023, "V3": -0.026, "Fe1": 0.043, "Fe2": 0.046, "Ni": 0.052}, "spins along a": {"V1": -0.021, "V2": -0.022, "V3": -0.024, "Fe1": 0.046, "Fe2": 0.045, "Ni": 0.045}}}, "ground_state": {"method": "r²SCAN", "program": "dft", "energy_above_hull_meV_per_atom": 100, "magnetic_order": "ferrimagnetic"}, "notes_on_the_results": {"notes": ["In the calculated order, spins are opposed in all of the Fe1–V2 pairs at 2.48 Å and in all of the Fe1–V1 pairs at 2.50 Å. An element's sites are numbered as they come in the structure. The real crystal's pattern can be another.", "Spin–orbit coupling is added to the collinear state by second variation. In r²SCAN the spin moments within atomic spheres are V1 −1.35, V2 −1.46, V3 −1.35, Fe1 2.56, Fe2 2.51, Ni 0.63 μB. The magnetic atoms are taken to be those of V1, V2, V3, Fe1, Fe2 and Ni.", "The easiest direction is c. Spins along a cost 0.0150 meV per magnetic atom more, and along b, the hardest, 0.0314. The barrier between the first two is K = 0.194 MJ/m³, to within about 0.029 from the k-points and how they are summed.", "In meV per magnetic atom, the energy along a less that along c is made of +0.0134 from spin–orbit coupling in second variation with smearing, +0.0017 from removing the smearing and −0.0001 from the dipolar fields between the atoms (without a sample's shape). Half the change in each element's spin–orbit energy is V +0.0011, Fe −0.0065, Ni +0.0183. That splits what two elements cause together equally between them, and would add up to the first part if second order were exact.", "Orbital moments are means over a site's atoms, projected on orthogonalised (Löwdin) atomic orbitals, in second variation, and positive where parallel to the atom's spin.", "The dipolar part is summed over the spin density of the run without spin–orbit coupling. It leaves out each atom's field on itself, taking an atom to be all the points that lie nearest to it. With touching spheres as the atoms, it would be +0.0000 meV per magnetic atom, in place of −0.0001.", "In its projected form, r²SCAN sees the spin density only along the direction that is being tested, so a tilt of the spins away from that direction has no exchange field. Symmetry lets the spins cant when they lie along some of these directions. The projected form leaves out the energy of that canting, which can exceed the whole anisotropy, and reverse its sign.", "The finest k-mesh has 1,944 points. The directions' energies are summed on it by tetrahedra, which have no smearing but converge more slowly with the k-mesh. The density, the spin and orbital moments and the elements' shares have a Gaussian smearing of 0.1 eV. The PAW data and the cutoff, of 561 eV, are the defaults of the DFT code."]}, "run_times": {"this_property": ["r²SCAN single point (12 atoms, 243 k-points, spin-polarised): 46 s on 4 vCPUs (Intel Xeon).", "NumPy and SciPy, dipolar sum over the spin density: 7 s on 4 vCPUs (Intel Xeon).", "r²SCAN single point with force-theorem magnetic anisotropy, continued from the converged state (12 atoms, 243 k-points, 1,944-point k-mesh for the non-self-consistent bands, spin-polarised): 7.0 min on 4 vCPUs (Intel Xeon).", "Together these used 32 vCPU-minutes."]}}